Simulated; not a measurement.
{"formula": "Sc6Ga2ON", "space_group": "Fm-3m", "property": "Bader charges", "method": {"name": "r²SCAN, with Bader's analysis of the density", "program": "our DFT code", "known_error": "In our tests on over 100 crystals, our DFT code's and VASP's mean charges of an element differed by 0.01 e in the median, and by about 0.3 e at most, in perchlorates, where our DFT code's match a calculation with all the electrons."}, "notes": ["A Bader charge is not an oxidation state: in a salt it's usually smaller, and in an alloy it also counts how the atoms share the space.", "Our own script averages the atoms' charges, and gives any maximum of the density on a bond between two like atoms of a non-metal or metalloid to those atoms.", "Electrons between the atoms, as in an electride, count as an atom's unless the density has a maximum there."], "values": {"mean_charges_e": {"Sc": 1.41, "Ga": -2.37, "O": -1.6, "N": -2.11}, "mean_basin_volumes_Å3": {"Sc": 12.0, "Ga": 33.7, "O": 12.0, "N": 13.8}}, "structure": {"cell": {"a": 8.706}, "sites": [["Sc", "24e", 0.2521, 0, 0], ["Ga", "8c", 0.25, 0.25, 0.25], ["O", "4a", 0, 0, 0], ["N", "4b", 0.5, 0.5, 0.5]], "relaxed_in": "r²SCAN", "starting_structure": "a calculated one from the Alexandria database"}, "ground_state": {"method": "r²SCAN", "program": "our DFT code", "energy_above_hull_meV_per_atom": 0, "magnetic_order": "none"}, "run_times": {"this_property": ["Our DFT code, r²SCAN single point with Bader charges (10 atoms, 8×8×8 k-mesh): 11 s on 4 vCPUs (AMD EPYC)."]}}